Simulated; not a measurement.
{"formula": "LaYAl2", "space_group": "Amm2", "property": "orbital make-up of the electronic states", "method": {"name": "r²SCAN, with Löwdin's projections of the states", "program": "our DFT code", "known_error": "In our tests on 61 crystals, our DFT code and VASP agreed within 0.05 eV on a centre and 1 point on a share nine times in ten, but another choice of orbitals often changes a share by 10 to 60% of itself, and typically moves a centre by 0.1 eV, or by 0.3 for an early metal's d and 0.7 for a metal's p."}, "notes": ["Our DFT code projects the states on free atoms' orbitals, made orthogonal by Löwdin's method, and our own script averages over energy, so counts and shares are approximate.", "A shell's centre is the mean energy of the middle 80% of its filled states, over all its element's atoms, and its marks are the means around their 10% and 90% points. Its count includes its share of the bonds, so a formally empty shell has one too.", "Energies are from the Fermi level, and states are counted down to −12 eV, or −17 for La 5d, Y 4d and Al 3p. A shell may have gaps between its marks, so its centre is a mean and needn't be a level. Weight in a distant band can pull a mark far out, and the centre too.", "Densities of states are of both spins, and are converged to about 5%, except beside narrow peaks and in dips. Those at the Fermi level are averaged over about 0.1 eV, so beside a steep edge they take in its tail.", "The rest of the states lies in shells that aren't named, such as most elements' outer s, or in no orbital, as between the atoms. Most metals' empty p shells aren't projected on, so their neighbours' counts and shares take in part of that weight.", "The d shells of La and Y are wide enough to take in part of the neighbours' states, so their weight in the filled states and at the Fermi level can be too high.", "The f shell of La is empty in the free atom, so its count is mixed in from other states, and its weight in the filled states and at the Fermi level depends much on the projection."], "caution": "The crystal's structure or ground state is in some doubt; see the notes after the results.", "values": {"filled_shells": {"La 5d": {"electrons_per_atom": 2.2, "centre_eV": -1.32, "lower_mark_eV": -4.4, "upper_mark_eV": -0.2}, "La 4f": {"electrons_per_atom": 0.1, "centre_eV": -0.89, "lower_mark_eV": -3.1, "upper_mark_eV": -0.2}, "Y 4d": {"electrons_per_atom": 1.8, "centre_eV": -1.27, "lower_mark_eV": -4.5, "upper_mark_eV": -0.2}, "Al 3p": {"electrons_per_atom": 2.4, "centre_eV": -1.59, "lower_mark_eV": -5.0, "upper_mark_eV": -0.3}}, "states_at_the_fermi_level_per_eV_per_atom": 0.7, "mean_states_per_eV_per_atom_in_ranges_from_the_fermi_level": {"−1.5 to 0 eV": 0.99, "−0.3 to 0 eV": 0.86, "0 to 0.3 eV": 0.63, "0 to 1.5 eV": 0.67}, "shares_at_the_fermi_level_percent": {"La 5d": 31, "Y 4d": 31, "Al 3p": 29, "La 4f": 2, "the rest": 7}, "states_at_the_fermi_level_per_eV_per_atom_of_its_element": {"La 5d": 0.86, "La 4f": 0.053, "Y 4d": 0.86, "Al 3p": 0.41}}, "structure": {"cell": {"a": 4.276, "b": 4.548, "c": 11.48}, "sites": [["La", "2a", 0, 0, 0], ["Y", "2b", 0.5, 0, 0.2772], ["Al", "2a", 0, 0, 0.7135], ["Al", "2b", 0.5, 0, 0.5771]], "relaxed_in": "r²SCAN", "starting_structure": "a calculated one from the Alexandria database"}, "ground_state": {"method": "r²SCAN", "program": "our DFT code", "energy_above_hull_meV_per_atom": 49, "magnetic_order": "ferromagnetic", "kind_of_order_is_decided_in_this_method": false}, "notes_on_the_results": {"notes": ["Within 1.5 eV of the Fermi level the density of states, per eV and atom and averaged over about 0.1 eV, is highest (1.70) at −0.50 eV. It stays above half of that from −0.88 to −0.12 eV. Within 1.5 eV of the Fermi level it is lowest (0.44) at +1.45 eV.", "The remaining notes are on the crystal's structure and ground state.", "The crystal's relaxation moved far from the starting structure.", "The magnetic order is undecided, since the lowest states are too close to rank with confidence. DFT often gives a metal weak moments that the real one lacks, so this one's may not be real."]}, "run_times": {"this_property": ["Our DFT code, r²SCAN single point with density of states (4 atoms, 648 k-points, 3,840-point k-mesh for the density of states, spin-polarised): 76 s on 16 vCPUs (Intel Xeon)."]}}